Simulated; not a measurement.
{"formula": "LaBiO3", "space_group": "Pnma", "property": "refractive index and optical absorption", "method": {"name": "r²SCAN with spin–orbit coupling, by independent particles, with the shift that would give HSE06's gap without the coupling, and without excitons, local fields or phonons", "program": "dft", "known_error": "In our tests it missed 15 measured gaps of compounds of Tl, Pb or Bi by 0.4 eV on average, mostly too low, and eight refractive indices were 4% too high."}, "notes": ["Each transition is smeared by 0.1 eV, which limits how well an onset is placed.", "r²SCAN misplaces the f levels of La, so the transitions from or to them are unreliable.", "The remaining notes are on the crystal's structure and ground state.", "With spin–orbit coupling a gap in r²SCAN is usually too narrow, so it needn't be nearer the real one than the gap without."], "structure": {"cell": {"a": 6.55, "b": 8.756, "c": 6}, "sites": [["La", "4a", 0, 0, 0], ["Bi", "4c", 0.0225, 0.25, 0.4868], ["O", "4c", 0.4345, 0.25, 0.6736], ["O", "8d", 0.1728, 0.5764, 0.6508]], "relaxed_in": "r²SCAN", "starting_structure": "a calculated one from the Alexandria database"}, "values": {"refractive_index_at_long_wavelengths": 2.21, "electronic_permittivity": 4.87, "refractive_index_at_589_nm": 2.29, "refractive_index_at_589_nm_by_polarisation": {"along a": 2.24, "along b": 2.29, "along c": 2.35}, "birefringence_at_long_wavelengths": 0.091, "birefringence_at_589_nm": 0.105, "abbe_number": 19, "onset_of_direct_absorption_at_1_per_μm_eV": 3.84, "onset_above_band_gap_eV": 0.35, "onset_of_direct_absorption_at_10_per_μm_eV": 4.03, "direct_absorption_at_589_nm_per_μm": 0, "efficiency_of_an_ideal_solar_cell_0.5_μm_thick_by_direct_absorption_percent": 0.4}, "ground_state": {"method": "r²SCAN", "program": "dft", "energy_above_hull_meV_per_atom": 79, "magnetic_order": "none"}, "notes_on_the_results": {"notes": ["Every transition is moved up by 0.58 eV, which without the coupling would make the least direct gap 3.86 eV, as in HSE06. The coupling narrows r²SCAN's least direct gap by 0.30 eV, to 2.97 eV, which the shift makes 3.56 eV. It narrows r²SCAN's band gap by 0.36 eV, and the same change turns the 3.86 eV in HSE06 into 3.49 eV.", "Some polarisation reaches 1 per μm at 3.77 eV, and at 3.86 eV all of them do, a spread of 0.09 eV. By axis, it is first reached at 3.77 eV along a, 3.86 eV along b and 3.85 eV along c.", "Up to 11 eV, the mean ε₂, smoothed, has a peak of 6.8 at 7.6 eV.", "Without the coupling, by the same functional and shift, absorption would reach 1 per μm at 4.26 eV, which is 0.40 eV above its band gap of 3.86 eV; the index at 589 nm would be 2.26; the Abbe number would be 22.0; a film's efficiency would be 0.0%.", "The remaining notes are on the crystal's structure and ground state.", "Without spin–orbit coupling, a wide gap in r²SCAN of an oxide of Bi is typically within about 10% of the measured edge of absorption."]}, "run_times": {"this_property": ["r²SCAN single point (20 atoms, 36 k-points): 11 s on 4 vCPUs (AMD EPYC).", "HSE06 single point with band energies (20 atoms, 3×3×3 k-mesh, bands at 7 k-points): 47 s on 16 vCPUs (AMD EPYC).", "r²SCAN+SOC single point with band energies (20 atoms, 36 k-points, with a search for the band edges over many further k-points): 27 s on 16 vCPUs (AMD EPYC).", "r²SCAN+SOC single point with independent-particle optics (20 atoms, 64 k-points, 1,728-point k-mesh for the optics, 236 empty bands): 78 min on 32 vCPUs (AMD EPYC).", "r²SCAN single point with independent-particle optics (20 atoms, 64 k-points, 1,728-point k-mesh for the optics, 118 empty bands): 3.8 min on 16 vCPUs (AMD EPYC).", "r²SCAN single point with independent-particle optics (20 atoms, 72 k-points, 118 empty bands): 9.0 min on 4 vCPUs (AMD EPYC).", "Together these used 43 vCPU-hours."]}}